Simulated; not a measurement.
{"formula": "Zn2Mo3O8", "space_group": "P6_3mc", "property": "relaxed structure and ground state", "method": {"name": "AM05", "program": "VASP 6.6.1", "in_general": "The crystal is relaxed with density functional theory in VASP, a plane-wave PAW code, using AM05, a GGA functional, with spin. DFT starts from a learned potential's guess (PET-MAD or PET-OMat) where that lies near the starting structure, and from the starting structure too where the guess goes far. A few collinear magnetic orders are tried wherever a moment survives, and the relaxation keeps the starting symmetry unless such an order lowers it. All this is at 0 K, for perfectly ordered crystals, without zero-point energy, spin–orbit coupling, a Hubbard U or long-range dispersion forces. VASP gives the energies, forces and stresses, and our own optimiser moves the atoms and the cell, with the stress corrected for the finite cutoff."}, "structure": {"cell": {"a": 5.743, "c": 9.948}, "sites": [["Zn", "2b", "1/3", "2/3", 0], ["Zn", "2b", "1/3", "2/3", 0.4329], ["Mo", "6c", 0.1456, 0.8544, 0.6991], ["O", "2a", 0, 0, 0.0588], ["O", "2b", "1/3", "2/3", 0.8044], ["O", "6c", 0.1663, 0.8337, 0.3157], ["O", "6c", 0.4883, 0.5117, 0.5845]], "relaxed_in": "AM05", "starting_structure": "a measured one from the Crystallography Open Database", "before_relaxation": {"space_group": "P6_3mc", "cell": {"a": 5.784, "c": 9.9}, "sites": [["Zn", "2b", "1/3", "2/3", 0], ["Zn", "2b", "1/3", "2/3", 0.4353], ["Mo", "6c", 0.146, 0.854, 0.6986], ["O", "2a", 0, 0, 0.0567], ["O", "2b", "1/3", "2/3", 0.8034], ["O", "6c", 0.1672, 0.8328, 0.3152], ["O", "6c", 0.4884, 0.5116, 0.5823]]}}, "values": {"volume_Å3_per_atom": 10.93, "density_g_per_cm3": 6.39, "band_gap_eV": 1.69, "least_direct_gap_eV": 1.73, "magnetic_order": "none"}, "measured": ["Measured at an unlisted temperature: a = 5.784 Å and c = 9.900 Å (Abe et al., Journal of Solid State Chemistry, 2009; COD 1563740). The relaxed volume is 0.9% smaller. In the measured cell, the relaxed fractional coordinates put every atom within 0.04 Å of its measured place."], "notes_on_the_results": {"notes": ["Relaxed Zn₂Mo₃O₈: space group P6_3mc, 26 atoms in the primitive cell, 10.93 Å³ per atom, 6.39 g/cm³", "Neighbours: Zn1 has 4 O (1 at 1.95 and 3 at 1.96 Å) [ZnO₄ tetrahedron, angles 103 to 115°]. Zn2 has 6 O (3 at 2.03 and 3 at 2.16 Å) [ZnO₆ octahedron, angles 76 to 96°]. Mo has 6 O at 1.95 to 2.14 Å and 2 Mo at 2.51 Å [MoO₆ octahedron, uneven bonds, angles 79 to 101°]. O1 has 3 Mo at 2.01 Å. O2 has 1 Zn at 1.95 Å and 3 Mo at 2.14 Å. O3 has 2 Mo at 1.95 Å and 1 Zn at 2.03 Å. O4 has 2 Zn at 1.96 and 2.16 Å and 2 Mo at 2.07 Å. The shortest Zn–Mo distance is 3.24 Å and Zn–Zn 3.38 Å.", "Elemental O couldn't be calculated in AM05, so there is no formation energy.", "Magnetism: no moments survive from a start with parallel spins.", "Band gap (AM05): 1.69 eV, indirect, from a point near k = (0.29, 0.24, 0) to a point near k = (0.43, 0, 0). At their nearest, the two edges' k-points lie 0.26 Å⁻¹ apart. The least direct gap is 1.73 eV, at a point near k = (0.43, 0, 0). Here k is in the reciprocal axes of the conventional cell."]}, "run_times": {"this_calculation": ["The learned potential PET-MAD, first guess at the structure, which DFT may not use (26 atoms): 13 s on 4 vCPUs (AMD EPYC).", "VASP, AM05 single point, 2 runs (26 atoms): 90 s (81 k-points) and 4.7 min (32 k-points, spin-polarised, light settings) on 32 vCPUs (AMD EPYC).", "The learned potential PET-OMat, finite-difference Hessian to precondition DFT's relaxation (26 atoms): 11 s on 4 vCPUs (AMD EPYC).", "VASP, AM05 relaxation (26 atoms, 32 k-points, 4 steps): 4.4 min on 32 vCPUs (AMD EPYC).", "VASP, AM05 single point with band energies (26 atoms, 48 k-points, bands at 78 k-points): 5.9 min on 32 vCPUs (AMD EPYC).", "Together these used 8.8 vCPU-hours."]}}